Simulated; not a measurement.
{"formula": "CsY(SO4)2", "space_group": "P-3", "property": "band gap", "method": {"name": "HSE06, without phonons or spin–orbit coupling, but for the values that name the coupling", "program": "dft"}, "caution": "The crystal's structure or ground state is in some doubt; see the notes after the results.", "structure": {"cell": {"a": 5.319, "c": 8.727}, "sites": [["Cs", "1a", 0, 0, 0], ["Y", "1b", 0, 0, 0.5], ["S", "2d", "1/3", "2/3", 0.2849], ["O", "2d", "1/3", "2/3", 0.1189], ["O", "6g", 0.114, 0.3771, 0.3452]], "relaxed_in": "r²SCAN", "starting_structure": "a calculated one, made by putting other elements into a structure from the Materials Project or the Crystallography Open Database and relaxing it with the learned potential PET-OMat"}, "values": {"band_gap_eV": 7.61, "gap_type": "indirect, but nearly direct", "valence_top_at": "A", "conduction_bottom_at": "Γ", "least_direct_gap_eV": 7.64, "least_direct_gap_at": "Γ", "band_gap_with_spin_orbit_eV": 7.6}, "ground_state": {"method": "r²SCAN", "program": "dft", "energy_above_hull_meV_per_atom": 10, "band_gap_eV": 6.46, "magnetic_order": "none"}, "notes_on_the_results": {"notes": ["The gap with spin–orbit coupling is HSE06's, less the 0.01 eV that the coupling takes from the gap in r²SCAN on this structure.", "The remaining notes are on the crystal's structure and ground state.", "The crystal lies 10 meV per atom above another structure of this formula, one built by analogy with a form of RbLuS₂O₈, in space group P2/c."], "on_the_method": {"known_error": "In our tests on 19 crystals other than halides to which it gave over 6 eV, HSE06 missed the measured gap, mostly an edge of absorption, by 0.65 eV on average, and was usually too narrow."}}, "run_times": {"this_property": ["HSE06 single point (12 atoms, 24 k-points): 8 s on 16 vCPUs (AMD EPYC).", "r²SCAN+SOC single point with band energies (12 atoms, 48 k-points, with a search for the band edges over many further k-points): 9 s on 16 vCPUs (Intel Xeon).", "Together these used 4.5 vCPU-minutes.", "Of these, the runs added for a study of the band edges with spin–orbit coupling (methods run: r²SCAN+SOC) used 2.4 vCPU-minutes.", "A calculation may also rest on runs that weren't added for it."]}}